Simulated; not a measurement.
{"formula": "RbBa2PtO4", "space_group": "I4/mmm", "property": "relaxed structure and formation energy", "method": {"name": "r²SCAN", "program": "dft", "known_error": "On oxides and halides in our tests, it missed measured formation enthalpies by 0.07 eV per atom and volumes by 1% on average. Its competing phases and elements may have used any of our builds. Put on one zero, their energies agreed within 0.13 meV per atom in nine of ten, but about one magnetic run in fifty ended in another state."}, "notes": ["A learned potential took the relaxation's first steps, and DFT finished it. No distortion of lower symmetry was looked for, except any that an order of spins or orbitals brings, so the crystal may be unstable against one.", "The values with spin–orbit coupling rest on a further run, with no atom moved and the spins started along c. All the others leave it out.", "The hull is built from a list of measured and predicted phases of these elements, in the same method. Most of those were relaxed by a learned potential and then loosely by DFT, which in a few left the potential's cell as it was.", "In our tests the cohesive energies of 22 transition metals missed by 0.4 eV per atom on average, and a compound carries its elements' errors in proportion.", "The formation energy is relative to bcc Rb, bcc Ba, fcc Pt and O₂ molecules.", "Our list of phases has no other structure of this formula, so none was compared.", "Its gap is called direct or indirect in the zone of the magnetic cell, which is twice as large as the crystal's primitive cell and folds its bands.", "The magnetic orders were compared without spin–orbit coupling, which is strong on Pt, and can change which is lowest.", "r²SCAN can choose the wrong magnetic order, or give one to a crystal that really has none."], "caution": "Some of these results are doubtful; see the notes after them.", "values": {"formation_energy_eV_per_atom": -1.951, "energy_above_hull_meV_per_atom": 41, "cohesive_energy_eV_per_atom": 4.68, "band_gap_eV": 0.32, "gap_is_direct": false, "least_direct_gap_eV": 0.43, "density_g_per_cm3": 7.02, "volume_Å3_per_atom": 18.31, "magnetic_order": "antiferromagnetic", "kind_of_order_is_decided_in_this_method": true, "net_moment_μB_per_formula_unit": 0.0, "formation_energy_with_spin_orbit_eV_per_atom": -1.959, "band_gap_with_spin_orbit_eV": 0.23, "dimensions_of_bonding": 3, "is_polar": false, "nearest_neighbours_Å": {"Pt–O": 1.97, "Rb–O": 2.56, "Ba–O": 2.9}, "neighbours": {"Rb": "4 O at 2.56 Å [RbO₄ square]", "Ba": "8 O at 2.90 Å [distorted BaO₈ cube]", "Pt": "4 O at 1.97 Å [PtO₄ square]", "O": "1 Pt at 1.97 Å, 1 Rb at 2.56 Å and 4 Ba at 2.90 Å"}, "shortest_distances_of_other_pairs_Å": {"Rb–Pt": 3.57, "Ba–Ba": 3.57, "Rb–Ba": 3.67, "Ba–Pt": 3.67}, "lowest_mixture_of_other_formulas": [{"formula": "Ba4PtO6", "space_group": "R-3c", "share_of_atoms": 0.688, "formation_energy_eV_per_atom": -2.367, "structure_is_from": "the Materials Project"}, {"formula": "Rb2PtO2", "space_group": "I4/mmm", "share_of_atoms": 0.312, "formation_energy_eV_per_atom": -1.165, "structure_is_by_analogy": true}], "energy_above_that_mixture_meV_per_atom": 41}, "structure": {"cell": {"a": 6.409, "c": 7.131}, "sites": [["Rb", "2a", 0, 0, 0], ["Ba", "4d", 0, 0.5, 0.25], ["Pt", "2b", 0, 0, 0.5], ["O", "8h", 0.2826, 0.2826, 0]], "relaxed_in": "r²SCAN", "before_relaxation": {"source": "a calculated one from the Alexandria database", "space_group": "I4/mmm", "cell": {"a": 6.485, "c": 7.274}, "sites": [["Rb", "2a", 0, 0, 0], ["Ba", "4d", 0, 0.5, 0.25], ["Pt", "2b", 0, 0, 0.5], ["O", "8h", 0.2822, 0.2822, 0]]}}, "notes_on_the_results": {"notes": ["Through its 8 O, Ba shares faces with 2 Ba, edges with 4 Ba and 4 Pt, and corners with 8 Ba. Through its 4 O, Pt shares edges with 8 Ba. That count leaves out Rb.", "Spin–orbit coupling changes the gap by at most a third, and on average narrows the direct gaps by under a third of the least one, so the bands are taken not to be inverted by it.", "Without a U, the gap in r²SCAN of a compound with moments on an open d shell can be several times too narrow.", "Spin–orbit coupling takes its largest spin moment from 0.41 to 0.25 μB."]}, "run_times": {"relaxation_and_ground_state": ["The learned potential PET-MAD, first guess at the structure, which DFT may not use (8 atoms): 12 s on 4 vCPUs (Intel Xeon).", "r²SCAN single point, 11 runs: from 6 s (8 atoms, 5×5×5 k-mesh, light settings) to 39 s (8 atoms, 720 k-points, spin-polarised) on 4 vCPUs (Intel Xeon), summing to 3.4 min.", "r²SCAN single point, 4 runs (spin-polarised): from 7 s (16 atoms, 64 k-points, light settings) to 16 s (32 atoms, 32 k-points, light settings) on 16 vCPUs (Intel Xeon), summing to 46 s.", "r²SCAN relaxation, 2 runs (8 atoms, spin-polarised): 11 s (256 k-points, 5 steps) and 17 s (288 k-points, 6 steps) on 16 vCPUs (Intel Xeon).", "r²SCAN single point with band energies, 3 runs (16 atoms, 360 k-points, spin-polarised): from 27 s (bands at 13 k-points) to 29 s (bands at 32 k-points) on 16 vCPUs (Intel Xeon), summing to 84 s.", "r²SCAN single point with band energies (16 atoms, 48 k-points, bands at 13 k-points, spin-polarised): 30 s on 4 vCPUs (Intel Xeon).", "r²SCAN+SOC single point with band energies, 2 runs (16 atoms, 48 k-points): 34 s (with a search for the band edges over many further k-points) and 36 s (bands at 13 k-points) on 16 vCPUs (Intel Xeon).", "Together these used 77 vCPU-minutes."]}}